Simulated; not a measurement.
{"formula": "CsKAl2Cl8", "space_group": "R-3", "property": "effective masses", "method": {"name": "r²SCAN+rVV10 without spin–orbit coupling or phonons, as the bare bands' conductivity masses, averaged over each edge's carriers at 300 K", "program": "The DFT code and BoltzTraP2 26.3.1", "known_error": "We have no test on bands as narrow as its holes', whose masses depend strongly on the functional, and whose real carriers often hop as small polarons, while in our tests the electrons' masses of 12 semiconductors were 8% off HSE06's."}, "notes": ["A carrier's mass is the harmonic mean over directions.", "The distance to the next band is the least at one k-point, among the states within 0.1 eV of the edge.", "Spin–orbit coupling splits a degenerate valence top, and can make the holes' density-of-states mass lighter.", "The remaining notes are on the crystal's structure and ground state.", "The gap of a halide in r²SCAN+rVV10 is typically 25 to 35% too narrow, by our tests."], "values": {"electron_mass_mₑ": 0.45, "electron_masses_by_direction_mₑ": {"in the ab plane": 0.44, "along c": 0.46}, "electron_density_of_states_mass_mₑ": 0.44, "effective_density_of_conduction_states_at_300_K_per_cm3": 7.4e+18, "conduction_bottom_at": "Γ", "distance_to_the_next_conduction_band_eV": 1.35, "hole_mass_mₑ": 9.6, "hole_masses_by_direction_mₑ": {"in the ab plane": 11, "along c": 7.4}, "hole_density_of_states_mass_mₑ": 14, "effective_density_of_valence_states_at_300_K_per_cm3": 1.3e+21, "valence_top_at": "Γ", "distance_to_the_next_valence_band_eV": 0.0}, "structure": {"cell": {"a": 6.639, "c": 28.102}, "sites": [["Cs", "3a", 0, 0, 0], ["K", "3b", 0, 0, 0.5], ["Al", "6c", 0, 0, 0.2553], ["Cl", "6c", 0, 0, 0.3316], ["Cl", "18f", 0.006, 0.3903, 0.4367]], "relaxed_in": "r²SCAN+rVV10", "starting_structure": "a calculated one from the Alexandria database"}, "ground_state": {"method": "r²SCAN+rVV10", "program": "dft", "energy_above_hull_meV_per_atom": 7, "magnetic_order": "none"}, "notes_on_the_results": {"notes": ["Two bands meet at the valence top, to within 5 meV."]}, "run_times": {"this_property": ["r²SCAN+rVV10 single point with band energies, 5 runs (12 atoms, 32 k-points): from 6 s (bands at 35 k-points) to 16 s (bands at 320 k-points) on 16 vCPUs (Intel Xeon), summing to 63 s.", "BoltzTraP2, band interpolation and Boltzmann transport (12 atoms, 8 bands, 529 irreducible k-points): 6 s on 4 vCPUs (Intel Xeon).", "Together these used 17 vCPU-minutes."]}}